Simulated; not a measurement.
{"series": "Guests put into the same voids of amorphous TaN, in which only the guest changes", "guest": "Mo", "host": "amorphous TaN", "what": "One extra Mo atom, put in turn into each cell's roomiest void and the roomiest that lies 4.5 Å or more from that, and the lowest way that was found out of the place in which it comes to rest. That can be the site of a host atom, which it has pushed away. These are single hops, often uphill or with neighbours moving too, and not a path across the film.", "method": "Plane-wave PAW DFT in our DFT code, in neutral cells at the host's own lattice, with a Gaussian smearing of 0.1 eV and no vibrational terms. r²SCAN relaxed the atoms to about 0.025 eV/Å, and ran climbing-image elastic bands to 0.06, at the one k-point (¼, ¼, ¼) and without the program's default test that a top has only one unstable direction. Its energies are single points with a search for lower electronic states, on a shifted 2×2×2 mesh, with a smooth cutoff centred on 510 eV, and are extrapolated to no smearing. PBEsol and RPBE have the same structures, scaled to the host's volume in that functional, with no relaxation or search of their own, so a very low barrier can come out negative. They start from r²SCAN's state, or for a foreign guest from V to Ni afresh, with a moment on it.", "search": "The learned potential PET-MAD-S 1.6 let the guest fall, up to six times, to any lower state that it found within 2 Å or behind a barrier under 0.3 eV. It then pulled it in up to 16 directions until it rested in a well 2 Å or more away, and relaxed up to six of those paths. r²SCAN ran up to four of the lowest. From r²SCAN's start, the learned potential PET-MAD then made bands to up to 32 points around the guest, and r²SCAN ran up to three of the lowest. Where r²SCAN met a lower start, both searches proposed again from there, for up to six rounds in all. r²SCAN's lowest band from the last start that moves the guest 1.8 Å or more is given, with any that ends in a well preferred.", "definitions": "The solution energy is the cell's with the guest, less the host's and that of an atom of the guest's element. Where the host relaxed to a lower state once the guest was taken out, that state is the reference (host_settled_by_eV). The barrier is the path's top over its start, and the top over the element is the sum of those two. Any settling of the glass along the path counts in its top and end. An element's reference is its crystal, relaxed in each functional: body-centred cubic Mo. A rate is (kT/h) exp(−barrier/kT), with that prefactor assumed, for a guest that is already at the start. It ignores the hop back, and so is no rate of diffusion. Neighbours lie within 0.45 Å of the sum of the two covalent radii. Charges and volumes are Bader's, and are null where the program warned of unstable basins at or beside the guest, and for Be, whose charges proved erratic. Moments are Hirshfeld's, and in a host that is otherwise no magnet a small one on the cell alone may be an artefact. atoms_near lists those within 3.6 Å of the guest, by their x, y and z from it in Å. band is at the one k-point, and gives each image's distance of the guest from its start in Å, and its energy in eV. Of the other bands, an unfinished one was usually stopped as too high, so its top is no saddle, and one to no well ends under 0.05 eV below its top. band's_warnings are the program's own codes. estimated_change_at_a_relaxed_volume_eV comes from the pressures and the bulk modulus, and isn't included in any value.", "lab_check": "This missed its check. It rests on three loose measurements of Cu's activation energy, with a mark of 25% on average. The last probably includes the energy of solution, and our mean top over the element is 58% under it. We found no value that we could use for amorphous Ta–N, Ta–Si–N, Ti–Si–N, W–N or a carbide. In 32 scored cases in metallic glasses the same barrier was on average 53% off, and too low in all. So these single hops' barriers and rates shouldn't be taken for those of long-range diffusion. No solution energy was checked.", "known_errors": "Sites differ, so in nitrides and carbides a case's mean solution energy has a standard error of about 0.24 eV (34% of its typical size), and its mean barrier one of 0.23 eV (18%). In other hosts those are 0.16 eV (26%) and 0.18 eV (16%). A missed path leaves a barrier too high, and a missed site leaves a solution energy too high and usually its barrier too low. A settling of the glass that no run exposed counts as binding, and leaves a solution energy too low. The later rounds of the search lowered the first round's top by over 0.1 eV in 161 of 791 voids. In 5% of hops the motion across the top is chiefly the host's, so the barrier of the guest's own step may differ. In 15 cases, a search twice as hard from another seed moved 90 solution energies by a mean of 0.24 eV (31% of their mean size): 22 down and 14 up by over 0.1 eV, and at worst by 2.0. It moved 88 barriers by a mean of 0.29 eV (22% of their mean size): 22 down and 24 up by over 0.1 eV, and at worst by 2.5. It moved those 15 cases' mean barriers by a mean of 0.16 eV (12% of their mean size). Going from the one k-point to the mesh moved 1309 barriers of voids and vacancies by a mean of 0.05 eV (5% of their mean size), and a 3×3×3 mesh then moved 16 voids' barriers by a mean of 0.02 eV (1% of their mean size). VASP's r²SCAN, on the same structures, differed from 23 barriers by a mean of 0.005 eV (0.5% of their mean size). The test of a top's order left 13 voids' barriers unchanged, 12 of them in metallic glasses. Three more, in trial cells of nitrides, gave no comparison, as the repeat found a lower start. No larger cell was tried.", "the_host": {"cells": "3 periodic cells with no surface, chosen from four or five for a low energy and no strong Bragg peak, though so small a cell can be partly ordered or demixed. Learned potentials quenched them from the melt (NEP89, under 1 GPa, at about 600 K/ps; PET-MAD-S 1.6 at about 300 K/ps), with springs to keep hot anions from pairing. The learned PET-MAD-S 1.6 annealed each briefly and kept whichever of 430 or more local disturbances, swaps of unlike atoms among them, lowered it, and r²SCAN relaxed it to about zero stress. Such a glass can still settle further, and a deposited film can be more porous, less pure or crystalline.", "atoms_in_a_cell": {"N": 56, "Ta": 56}, "in_r²SCAN_without_spin": {"density_g_cm3": 13.41, "one_cell's_rough_bulk_modulus_GPa": 250, "states_at_the_Fermi_level_per_eV_and_atom": 0.26, "mean_Bader_charges_e": {"N": -1.7, "Ta": 1.7}}}, "over_the_voids": {"solution_energy_eV": {"count": 6, "mean": {"r²SCAN": 0.95, "PBEsol": 0.51, "RPBE": 0.99}, "r²SCAN's_range": [1.32], "r²SCAN's_standard_error": 0.19, "methods'_agreement_beyond_0.05_eV": {"on_each_member's_sign": {"agree": 5, "disagree": 1}, "on_each_pair's_order": {"agree": 11, "disagree": 4}}}, "barrier_eV": {"count": 6, "mean": {"r²SCAN": 1.87, "PBEsol": 1.92, "RPBE": 1.72}, "r²SCAN's_standard_error": 0.27, "methods'_agreement_beyond_0.05_eV": {"on_each_member's_sign": {"agree": 6, "disagree": 0}, "on_each_pair's_order": {"agree": 13, "disagree": 1, "too_close_to_tell": 1}}}, "top_over_the_element_eV": {"count": 6, "mean": {"r²SCAN": 2.82, "PBEsol": 2.43, "RPBE": 2.71}, "r²SCAN's_range": [2.36], "r²SCAN's_standard_error": 0.14, "methods'_agreement_beyond_0.05_eV": {"on_each_member's_sign": {"agree": 6, "disagree": 0}, "on_each_pair's_order": {"agree": 11, "disagree": 2, "too_close_to_tell": 2}}}}, "voids": [{"cell": 1, "solution_energy_eV": {"r²SCAN": 1.29, "PBEsol": 0.73, "RPBE": 1.37}, "barrier_eV": {"r²SCAN": 1.66, "PBEsol": 2.03, "RPBE": 1.69}, "top_over_the_element_eV": {"r²SCAN": 2.96, "PBEsol": 2.75, "RPBE": 3.07}, "end_over_start_eV": {"r²SCAN": 0.55, "PBEsol": 0.79, "RPBE": 0.67}, "barrier_in_VASP_on_the_same_structures_eV": {"r²SCAN": 1.67}, "log10_of_the_hop's_rate_per_s": {"100 °C": {"r²SCAN": -9.6, "PBEsol": -14.5, "RPBE": -10.0, "spread": 4.9}, "400 °C": {"r²SCAN": 0.7, "PBEsol": -2.0, "RPBE": 0.5, "spread": 2.7}}, "host_settled_by_eV": {"r²SCAN": 0.23}, "in_r²SCAN": {"start's_distance_from_the_void_Å": 0.5, "at_the_start": {"neighbours": {"N": {"count": 4, "shortest_Å": 2.12, "mean_Å": 2.22}, "Ta": {"count": 11, "shortest_Å": 2.65, "mean_Å": 3.05}}, "charge_e": 0.52, "volume_Å³": 14.6, "moment_μB": 0.0}, "host_atoms_displaced_over_1_Å_at_the_start": {}, "rise_in_the_cell's_pressure_on_insertion_GPa": -0.04, "estimated_change_at_a_relaxed_volume_eV": {"solution_energy": 0.0, "barrier": -0.01}, "at_the_top": {"neighbours": {"N": {"count": 3, "shortest_Å": 2.01, "mean_Å": 2.14}, "Ta": {"count": 7, "shortest_Å": 2.66, "mean_Å": 2.91}}, "charge_e": 0.46, "volume_Å³": 16.4, "moment_μB": 0.0, "atoms_near": "N 0.35 -1.96 -0.29; N -1.87 -0.71 -0.83; N 1.08 1.41 1.35; Ta -0.65 -0.76 -2.46; Ta -0.26 0.27 2.67; Ta 1.63 1.17 -1.89; Ta 2.42 -0.17 1.32; Ta -2.64 -0.15 0.96; N 1.01 -1.47 2.39; N -1.81 1.61 1.95; N 2.14 -0.78 -2.34; Ta -0.15 3.02 1.29; Ta 1.90 -2.50 -1.26; N -2.31 -2.16 1.42"}, "moving_most_across_the_top": "N, 2.0 Å from the guest", "at_the_end": {"neighbours": {"N": {"count": 5, "shortest_Å": 1.99, "mean_Å": 2.2}, "Ta": {"count": 9, "shortest_Å": 2.71, "mean_Å": 3.05}}, "charge_e": 1.02, "volume_Å³": 13.5, "moment_μB": 0.0}, "jump_Å": 2.62, "neighbours_left_behind": 8, "other_atoms_that_moved_over_1_Å": ["N 2.7", "Ta 2.0", "N 1.5"], "band": [[0.0, 0.0], [0.6, 0.47], [1.0, 0.62], [1.4, 0.71], [1.6, 1.1], [2.0, 1.65], [2.2, 1.24], [2.5, 0.87], [2.6, 0.55]], "other_bands'_tops_eV": ["1.89 (unfinished)", "2.37 (unfinished)", "2.67 (unfinished)", "3.09 (unfinished)"], "moved_with_spin": false, "rise_in_the_cell's_pressure_from_start_to_top_GPa": 0.39}}, {"cell": 1, "solution_energy_eV": {"PBEsol": -0.44, "RPBE": 0.15}, "barrier_eV": {"PBEsol": 3.16, "RPBE": 2.89}, "top_over_the_element_eV": {"PBEsol": 2.71, "RPBE": 3.04}, "end_over_start_eV": {"PBEsol": 2.91}, "log10_of_the_hop's_rate_per_s": {"100 °C": {"r²SCAN": -29.4, "PBEsol": -29.7, "RPBE": -26.1, "spread": 3.6}, "400 °C": {"r²SCAN": -10.3, "PBEsol": -10.5, "RPBE": -8.5, "spread": 2.0}}, "in_r²SCAN": {"start's_distance_from_the_void_Å": 0.5, "at_the_start": {"neighbours": {"N": {"count": 3, "shortest_Å": 2.0, "mean_Å": 2.11}, "Ta": {"count": 9, "shortest_Å": 2.65, "mean_Å": 2.98}}, "charge_e": 0.36, "volume_Å³": 15.8, "moment_μB": 0.0, "atoms_near": "N 1.92 -0.28 0.47; N -1.48 0.87 -1.19; N -0.78 0.45 2.05; Ta -2.21 -1.11 -0.95; Ta 1.05 -0.86 2.30; Ta -0.40 2.70 -0.34; Ta 2.19 -0.85 -1.52; Ta -0.36 0.17 -2.83; Ta -1.89 -1.15 2.20; Ta 2.58 1.66 0.74; Ta 0.17 -3.19 0.55; N -0.34 -2.46 2.37; N -1.19 -3.08 -1.01; N -2.33 2.48 0.69; N 1.06 3.16 1.34"}, "host_atoms_displaced_over_1_Å_at_the_start": {}, "rise_in_the_cell's_pressure_on_insertion_GPa": 0.54, "estimated_change_at_a_relaxed_volume_eV": {"solution_energy": -0.01, "barrier": -0.04}, "at_the_top": {"neighbours": {"N": {"count": 4, "shortest_Å": 2.05, "mean_Å": 2.28}, "Ta": {"count": 8, "shortest_Å": 2.44, "mean_Å": 2.86}}, "charge_e": 0.35, "volume_Å³": 14.9, "moment_μB": 0.0}, "moving_most_across_the_top": "the guest", "at_the_end": {"neighbours": {"N": {"count": 4, "shortest_Å": 2.08, "mean_Å": 2.2}, "Ta": {"count": 8, "shortest_Å": 2.46, "mean_Å": 2.85}}, "charge_e": 0.38, "volume_Å³": 14.8, "moment_μB": 0.0}, "jump_Å": 2.15, "neighbours_left_behind": 6, "other_atoms_that_moved_over_1_Å": [], "band": [[0.0, 0.0], [0.0, 0.05], [0.2, 0.32], [0.6, 1.26], [0.9, 1.8], [1.2, 2.36], [1.5, 2.86], [1.9, 3.09], [2.1, 2.93], [2.1, 2.92], [2.1, 3.01]], "band's_warnings": ["neb_end_point"], "other_bands'_tops_eV": ["3.12", "3.94", "3.65 (unfinished)", "4.16 (unfinished)", "4.76 (unfinished)"], "moved_with_spin": false, "rise_in_the_cell's_pressure_from_start_to_top_GPa": 1.06}}, {"cell": 2, "doubts": ["Some of these results are doubtful; see the notes after them."], "solution_energy_eV": {"r²SCAN": 0.86, "PBEsol": 0.6, "RPBE": 0.95}, "barrier_eV": {"r²SCAN": 1.5, "PBEsol": 1.2, "RPBE": 1.29}, "top_over_the_element_eV": {"r²SCAN": 2.36, "PBEsol": 1.8, "RPBE": 2.25}, "end_over_start_eV": {"PBEsol": 0.48, "RPBE": 0.71}, "log10_of_the_hop's_rate_per_s": {"100 °C": {"r²SCAN": -7.3, "PBEsol": -3.3, "RPBE": -4.6, "spread": 4.0}, "400 °C": {"r²SCAN": 1.9, "PBEsol": 4.1, "RPBE": 3.5, "spread": 2.2}}, "host_settled_by_eV": {"r²SCAN": 0.36}, "in_r²SCAN": {"start's_distance_from_the_void_Å": 2.9, "at_the_start": {"neighbours": {"N": {"count": 3, "shortest_Å": 2.02, "mean_Å": 2.21}, "Ta": {"count": 9, "shortest_Å": 2.54, "mean_Å": 2.95}}, "charge_e": 0.38, "volume_Å³": 16.6, "moment_μB": 0.0}, "host_atoms_displaced_over_1_Å_at_the_start": {"N": 1}, "rise_in_the_cell's_pressure_on_insertion_GPa": 1.81, "estimated_change_at_a_relaxed_volume_eV": {"solution_energy": -0.05, "barrier": 0.0}, "at_the_top": {"neighbours": {"N": {"count": 4, "shortest_Å": 2.03, "mean_Å": 2.21}, "Ta": {"count": 7, "shortest_Å": 2.52, "mean_Å": 2.98}}, "charge_e": 0.72, "volume_Å³": 16.5, "moment_μB": 0.0}, "moving_most_across_the_top": "the guest", "at_the_end": {"neighbours": {"N": {"count": 5, "shortest_Å": 2.13, "mean_Å": 2.35}, "Ta": {"count": 9, "shortest_Å": 2.67, "mean_Å": 3.08}}, "charge_e": 0.64, "volume_Å³": 15.9, "moment_μB": 0.0}, "jump_Å": 2.64, "neighbours_left_behind": 6, "other_atoms_that_moved_over_1_Å": [], "band": [[0.0, 0.0], [0.3, 0.68], [1.0, 1.58], [1.3, 1.37], [1.4, 1.22], [1.8, 1.17], [1.9, 1.22], [2.2, 1.19], [2.6, 0.72]], "other_bands'_tops_eV": ["1.58", "4.49 (unfinished)", "2.21 (unfinished)", "3.16 (unfinished)"], "moved_with_spin": false, "rise_in_the_cell's_pressure_from_start_to_top_GPa": 0.08}, "notes_on_the_results": {"doubts": ["The host settled by 0.4 eV around this guest, so its cell is no longer quite the one that other guests met."]}}, {"cell": 2, "solution_energy_eV": {"r²SCAN": 1.32, "PBEsol": 0.9, "RPBE": 1.3}, "end_over_start_eV": {"PBEsol": 0.91, "RPBE": 0.7}, "log10_of_the_hop's_rate_per_s": {"100 °C": {"r²SCAN": -4.6, "PBEsol": -4.9, "RPBE": -4.0, "spread": 0.9}, "400 °C": {"r²SCAN": 3.4, "PBEsol": 3.3, "RPBE": 3.8, "spread": 0.5}}, "in_r²SCAN": {"start's_distance_from_the_void_Å": 0.3, "at_the_start": {"neighbours": {"N": {"count": 5, "shortest_Å": 2.11, "mean_Å": 2.32}, "Ta": {"count": 10, "shortest_Å": 2.6, "mean_Å": 3.05}}, "charge_e": 0.74, "volume_Å³": 14.4, "moment_μB": 0.0, "atoms_near": "N 1.21 0.78 1.54; N -1.56 -0.40 1.39; N 0.26 -2.05 -1.12; N -2.16 0.69 -0.86; N 2.14 -0.11 -1.40; Ta -0.84 -2.34 0.75; Ta -0.88 2.21 -1.22; N 1.24 2.42 -0.68; Ta 2.10 -1.93 -0.03; Ta 2.77 0.98 0.16; Ta -0.03 -0.20 2.99; Ta -2.36 1.65 1.23; Ta 0.50 2.77 1.44; Ta -3.19 -0.97 0.00; Ta 1.24 -1.26 -2.83; N -0.92 1.90 2.65; Ta 1.64 1.58 -2.58; N -0.25 1.79 -3.09"}, "host_atoms_displaced_over_1_Å_at_the_start": {}, "rise_in_the_cell's_pressure_on_insertion_GPa": 1.71, "estimated_change_at_a_relaxed_volume_eV": {"solution_energy": -0.06, "barrier": -0.03}, "at_the_top": {"neighbours": {"N": {"count": 5, "shortest_Å": 2.14, "mean_Å": 2.28}, "Ta": {"count": 8, "shortest_Å": 2.63, "mean_Å": 2.97}}, "charge_e": 0.89, "volume_Å³": 14.6, "moment_μB": 0.6, "cell's_moment_μB": 0.9, "moment's_size_in_each_method_μB": {"r²SCAN": 0.6, "PBEsol": 0.0, "RPBE": 0.4}, "atoms_near": "N 0.86 -1.92 0.38; N -1.70 1.05 0.81; N 0.20 1.82 -1.30; N -0.61 -1.05 -1.94; N 2.54 0.07 0.36; Ta -0.28 2.56 0.55; Ta 1.99 -1.18 -1.28; Ta -0.89 -2.61 -0.55; Ta 2.17 1.72 -0.86; Ta 0.28 0.58 -3.02; Ta -0.21 -2.03 2.37; Ta -2.59 -0.66 1.63; N -0.96 -0.13 3.06; N -2.30 1.17 -2.12; N 1.78 2.64 1.06; Ta 2.57 -1.63 1.66"}, "moving_most_across_the_top": "N, 2.6 Å from the guest", "at_the_end": {"neighbours": {"N": {"count": 5, "shortest_Å": 2.17, "mean_Å": 2.24}, "Ta": {"count": 8, "shortest_Å": 2.56, "mean_Å": 2.99}}, "charge_e": 0.79, "volume_Å³": 13.5, "moment_μB": 0.0}, "jump_Å": 3.9, "neighbours_left_behind": 13, "other_atoms_that_moved_over_1_Å": [], "band": [[0.0, 0.0], [0.3, 0.49], [1.2, 1.18], [1.7, 1.2], [1.8, 1.33], [2.2, 0.48], [2.9, 0.43], [3.0, 0.59], [3.1, 0.98], [3.6, 1.2], [3.9, 0.57]], "band's_warnings": ["neb_end_point"], "other_bands'_tops_eV": ["1.38", "1.38", "2.66 (unfinished)"], "moved_with_spin": false, "rise_in_the_cell's_pressure_from_start_to_top_GPa": 0.44}}, {"cell": 3, "solution_energy_eV": {"r²SCAN": 0.98, "PBEsol": 0.45, "RPBE": 1.13}, "barrier_eV": {"r²SCAN": 1.66, "PBEsol": 1.74, "RPBE": 1.37}, "top_over_the_element_eV": {"r²SCAN": 2.64, "PBEsol": 2.19, "RPBE": 2.49}, "end_over_start_eV": {"r²SCAN": 1.06, "PBEsol": 1.31, "RPBE": 0.59}, "log10_of_the_hop's_rate_per_s": {"100 °C": {"r²SCAN": -9.5, "PBEsol": -10.6, "RPBE": -5.6, "spread": 5.0}, "400 °C": {"r²SCAN": 0.7, "PBEsol": 0.1, "RPBE": 2.9, "spread": 2.8}}, "in_r²SCAN": {"start's_distance_from_the_void_Å": 0.7, "at_the_start": {"neighbours": {"N": {"count": 5, "shortest_Å": 2.04, "mean_Å": 2.23}, "Ta": {"count": 9, "shortest_Å": 2.78, "mean_Å": 3.02}}, "charge_e": 0.91, "volume_Å³": 14.2, "moment_μB": 0.0}, "host_atoms_displaced_over_1_Å_at_the_start": {}, "rise_in_the_cell's_pressure_on_insertion_GPa": 0.67, "estimated_change_at_a_relaxed_volume_eV": {"solution_energy": -0.01, "barrier": -0.09}, "at_the_top": {"neighbours": {"N": {"count": 5, "shortest_Å": 2.02, "mean_Å": 2.2}, "Ta": {"count": 8, "shortest_Å": 2.56, "mean_Å": 2.92}}, "charge_e": 0.93, "volume_Å³": 13.5, "moment_μB": 0.0, "atoms_near": "N 2.00 0.33 0.00; N -0.15 -0.36 -2.08; N -1.88 -0.95 0.22; N -1.20 1.52 1.05; N 0.58 -0.36 2.43; Ta -2.23 0.75 -1.02; Ta 1.23 1.62 1.66; Ta -1.55 -0.16 2.20; Ta -1.22 -2.15 -1.32; Ta 1.91 -1.12 -1.73; Ta 0.12 1.66 -2.68; Ta -0.80 3.12 -0.15; N 2.15 -2.52 -0.05; Ta 2.74 1.81 -1.16"}, "moving_most_across_the_top": "the guest", "at_the_end": {"neighbours": {"N": {"count": 4, "shortest_Å": 2.02, "mean_Å": 2.08}, "Ta": {"count": 8, "shortest_Å": 2.65, "mean_Å": 2.81}}, "charge_e": 0.63, "volume_Å³": 13.9, "moment_μB": 0.0}, "jump_Å": 2.66, "neighbours_left_behind": 8, "other_atoms_that_moved_over_1_Å": [], "band": [[0.0, 0.0], [0.4, 0.66], [0.7, 0.73], [0.7, 0.34], [1.1, 0.95], [1.6, 1.78], [2.1], [2.4, 1.55], [2.6, 1.23], [2.7, 1.05]], "other_bands'_tops_eV": ["1.84", "1.84", "2.08 (unfinished)", "2.03 (unfinished)"], "moved_with_spin": false, "rise_in_the_cell's_pressure_from_start_to_top_GPa": 1.64}}, {"cell": 3, "doubts": ["Some of these results are doubtful; see the notes after them."], "solution_energy_eV": {"r²SCAN": 1.17, "PBEsol": 0.81, "RPBE": 1.04}, "barrier_eV": {"r²SCAN": 1.96, "PBEsol": 2.08, "RPBE": 1.8}, "top_over_the_element_eV": {"r²SCAN": 3.12, "PBEsol": 2.89, "RPBE": 2.84}, "end_over_start_eV": {"r²SCAN": -0.16, "PBEsol": -0.24, "RPBE": -0.2}, "log10_of_the_hop's_rate_per_s": {"100 °C": {"r²SCAN": -13.6, "PBEsol": -15.2, "RPBE": -11.4, "spread": 3.8}, "400 °C": {"r²SCAN": -1.5, "PBEsol": -2.4, "RPBE": -0.3, "spread": 2.1}}, "host_settled_by_eV": {"r²SCAN": 0.38}, "in_r²SCAN": {"start's_distance_from_the_void_Å": 0.1, "at_the_start": {"neighbours": {"N": {"count": 4, "shortest_Å": 2.03, "mean_Å": 2.13}, "Ta": {"count": 9, "shortest_Å": 2.7, "mean_Å": 2.93}}, "charge_e": 0.67, "volume_Å³": 14.1, "moment_μB": 0.0, "atoms_near": "N -1.36 0.27 1.48; N -0.82 1.12 -1.56; N 2.10 0.32 -0.16; N 0.28 -1.52 -1.67; Ta -2.04 1.77 0.08; Ta -1.65 -0.81 -2.01; Ta 2.09 -1.29 1.21; Ta -0.26 -2.83 -0.15; Ta -0.07 2.02 2.24; Ta 0.54 2.68 -1.29; Ta 2.30 -0.89 -1.81; Ta -0.43 -0.91 2.95; Ta -2.77 -1.27 0.68; N 0.37 -2.54 1.85; N -0.50 3.15 0.46; N -2.25 -2.44 -0.90; N 1.91 1.05 -2.84"}, "host_atoms_displaced_over_1_Å_at_the_start": {}, "rise_in_the_cell's_pressure_on_insertion_GPa": 2.98, "estimated_change_at_a_relaxed_volume_eV": {"solution_energy": -0.19, "barrier": -0.07}, "at_the_top": {"neighbours": {"N": {"count": 3, "shortest_Å": 2.03, "mean_Å": 2.1}, "Ta": {"count": 9, "shortest_Å": 2.46, "mean_Å": 3.02}}, "charge_e": 0.68, "volume_Å³": 14.8, "moment_μB": 0.0}, "moving_most_across_the_top": "the guest", "at_the_end": {"neighbours": {"N": {"count": 4, "shortest_Å": 2.2, "mean_Å": 2.27}, "Ta": {"count": 11, "shortest_Å": 2.78, "mean_Å": 3.08}}, "charge_e": 0.59, "volume_Å³": 15.3, "moment_μB": 0.0}, "jump_Å": 2.49, "neighbours_left_behind": 6, "other_atoms_that_moved_over_1_Å": ["Ta 2.7", "Ta 1.3"], "band": [[0.0, 0.0], [0.1, 0.43], [0.3, 1.4], [0.5, 1.64], [1.7, 2.0], [2.2, 1.57], [2.4, 0.78], [2.3, 1.24], [2.5, 0.04], [2.5, 0.09], [2.5, -0.17]], "band's_warnings": ["neb_end_point"], "other_bands'_tops_eV": ["2.13", "2.15", "2.29", "2.30", "2.39 (unfinished)", "2.46 (unfinished)"], "moved_with_spin": false, "rise_in_the_cell's_pressure_from_start_to_top_GPa": 0.55}, "notes_on_the_results": {"doubts": ["The host settled by 0.4 eV around this guest, so its cell is no longer quite the one that other guests met."]}}], "run_times": ["a search for paths on the learned potential PET-MAD-S 1.6 (113 atoms): 3,203 s on 16 vCPUs (Intel Xeon).", "r²SCAN relaxations and elastic bands in our DFT code, for a guest in a void, 13 runs (113 atoms): 72 to 179 s each on one H200.", "searches for saddles and their ends with the learned potential PET-MAD, and not DFT, 6 runs (113 atoms): 3,209 to 6,254 s each on 16 vCPUs (AMD EPYC, Intel Xeon).", "searches for lower electronic states, and single points in r²SCAN, PBEsol and RPBE, in our DFT code, 10 runs (112 to 113 atoms): 41 to 362 s each on one H200.", "a search for paths on the learned potential PET-MAD-S 1.6 (113 atoms): 2,140 s on 4 vCPUs (AMD EPYC).", "r²SCAN relaxation of an element's crystal in our DFT code (1 atoms): 9 s on 8 vCPUs (AMD EPYC).", "PBEsol relaxation of an element's crystal in our DFT code (1 atoms): 7 s on 8 vCPUs (AMD EPYC).", "RPBE relaxation of an element's crystal in our DFT code (1 atoms): 6 s on 8 vCPUs (AMD EPYC).", "searches for lower electronic states, and single points in r²SCAN, PBEsol and RPBE, in our DFT code, 2 runs (112 atoms): 44 s each on one H100."]}